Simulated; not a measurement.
{"formula": "RbGaCr2O8", "space_group": "C2/m", "property": "relaxed structure and formation energy", "method": {"name": "r²SCAN", "program": "dft", "known_error": "On oxides and halides in our tests, it missed measured formation enthalpies by 0.07 eV per atom and volumes by 1% on average. Its competing phases and elements may have used any of our builds. Put on one zero, their energies agreed within 0.13 meV per atom in nine of ten, but about one magnetic run in fifty ended in another state."}, "notes": ["A learned potential took the relaxation's first steps, and DFT finished it. No distortion of lower symmetry was looked for, except any that an order of spins or orbitals brings, so the crystal may be unstable against one.", "The hull is built from a list of measured and predicted phases of these elements, in the same method. Most of those were relaxed by a learned potential and then loosely by DFT, which in a few left the potential's cell as it was.", "In our tests the cohesive energies of 22 transition metals missed by 0.4 eV per atom on average, and a compound carries its elements' errors in proportion.", "A label such as O1 counts that element's sites, in the structure's order.", "In a chromate or an alkali metal's vanadate, the gap in r²SCAN can be too wide, as four were by 15 to 23% in our tests."], "structure": {"cell": {"a": 8.59, "b": 5.442, "c": 8.035, "beta": 95.94}, "sites": [["Rb", "2a", 0, 0, 0], ["Ga", "2c", 0, 0, 0.5], ["Cr", "4i", 0.3771, 0, 0.695], ["O", "4i", 0.2278, 0, 0.5518], ["O", "4i", 0.3231, 0, 0.8794], ["O", "8j", 0.0159, 0.2491, 0.327]], "relaxed_in": "r²SCAN", "before_relaxation": {"source": "a calculated one from the Materials Cloud three-dimensional crystals database, as copied in the data set Massive Atomic Diversity", "space_group": "C2/m", "cell": {"a": 8.621, "b": 5.438, "c": 7.974, "beta": 95.47}, "sites": [["Rb", "2a", 0, 0, 0], ["Ga", "2c", 0, 0, 0.5], ["Cr", "4i", 0.3756, 0, 0.697], ["O", "4i", 0.2272, 0, 0.5535], ["O", "4i", 0.3211, 0, 0.8835], ["O", "8j", 0.0176, 0.2484, 0.3252]]}}, "values": {"formation_energy_eV_per_atom": -1.97, "energy_above_hull_meV_per_atom": 0, "cohesive_energy_eV_per_atom": 4.74, "band_gap_eV": 2.66, "gap_is_direct": false, "least_direct_gap_eV": 2.78, "density_g_per_cm3": 3.44, "volume_Å3_per_atom": 15.57, "magnetic_order": "none", "dimensions_of_bonding": 3, "is_polar": false, "nearest_neighbours_Å": {"Cr–O": 1.6, "Ga–O": 1.96, "Rb–O": 2.95}, "neighbours": {"Rb": "10 O (4 at 2.95, 2 at 3.03 and 4 at 3.22 Å)", "Ga": "6 O at 1.96 Å [GaO₆ octahedron]", "Cr": "4 O (1 at 1.60, 1 at 1.63 and 2 at 1.67 Å) [CrO₄ tetrahedron]", "O1": "1 Cr at 1.63 Å and 1 Ga at 1.96 Å (Cr–O–Ga 148°)", "O2": "1 Cr at 1.60 Å and 3 Rb (1 at 3.03 and 2 at 3.22 Å)", "O3": "1 Cr at 1.67 Å, 1 Ga at 1.96 Å (Cr–O–Ga 136°) and 1 Rb at 2.95 Å"}, "shortest_distances_of_other_pairs_Å": {"Ga–Cr": 3.36, "Rb–Cr": 3.74, "Cr–Cr": 3.96}, "lowest_mixture_of_other_formulas": [{"formula": "RbCr3O8", "space_group": "C2/m", "share_of_atoms": 0.5, "formation_energy_eV_per_atom": -2.067, "structure_is_from": "the Materials Project"}, {"formula": "Rb2Cr2O7", "space_group": "C2/c", "share_of_atoms": 0.229, "formation_energy_eV_per_atom": -2.033, "structure_is_from": "the Materials Project"}, {"formula": "Ga2O3", "space_group": "C2/m", "share_of_atoms": 0.208, "formation_energy_eV_per_atom": -2.087, "structure_is_from": "the Materials Project"}, {"formula": "O2", "space_group": "C2/m", "share_of_atoms": 0.062, "formation_energy_eV_per_atom": -0.028, "structure_is_from": "the Materials Project"}], "energy_above_that_mixture_meV_per_atom": -34}, "notes_on_the_results": {"notes": ["Through its 6 O, Ga shares corners with 6 Cr. Through its 4 O, Cr shares corners with 3 Ga. That count leaves out Rb.", "The formation energy is relative to bcc Rb, α-Ga, antiferromagnetic bcc Cr and O₂ molecules.", "Another structure of this formula, one from Alexandria in space group P-3, lies 4 meV per atom above the crystal, which counts as a tie, and its volume is about 3% smaller.", "No moments survive from a start with parallel spins.", "The band gap is indirect, from the zone-boundary point k = (0, 0, 0.5) to a point near k = (0, 0.7, 0). The least direct gap lies at the zone-boundary point k = (1, 0, 0). Here k is in the reciprocal axes of the conventional cell."]}, "run_times": {"relaxation_and_ground_state": ["r²SCAN single point, 2 runs (12 atoms): 16 s (48 k-points, spin-polarised) and 17 s (240 k-points) on 4 vCPUs (Intel Xeon).", "r²SCAN relaxation (12 atoms, 48 k-points, 7 steps): 11 s on 4 vCPUs (AMD EPYC).", "r²SCAN single point with band energies (12 atoms, 48 k-points, bands at 103 k-points): 8 s on 16 vCPUs (AMD EPYC).", "r²SCAN single point with band energies (12 atoms, 48 k-points, bands at 35 k-points): 11 s on 4 vCPUs (Intel Xeon).", "Together these used 5.8 vCPU-minutes."]}}